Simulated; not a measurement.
{"formula": "CuZn7", "space_group": "P-6m2", "property": "orbital make-up of the electronic states", "method": {"name": "r²SCAN, with Löwdin's projections of the states", "program": "our DFT code", "known_error": "In our tests on 61 crystals, our DFT code and VASP agreed within 0.05 eV on a centre and 1 point on a share nine times in ten, but another choice of orbitals often changes a share by 10 to 60% of itself, and typically moves a centre by 0.1 eV, or by 0.3 for an early metal's d and 0.7 for a metal's p."}, "notes": ["Our DFT code projects the states on free atoms' orbitals, made orthogonal by Löwdin's method, and our own script averages over energy, so counts and shares are approximate.", "A shell's centre is the mean energy of the middle 80% of its filled states, over all its element's atoms, and its marks are the means around their 10% and 90% points. Its count includes its share of the bonds, so a formally empty shell has one too.", "In our tests against measurement (in arXiv:1505.05245 and arXiv:2007.11150), r²SCAN put the d states of Zn and Cd 1.6 to 3.2 eV too high.", "Energies are from the Fermi level, and states are counted down to −12 eV, or −17 for Zn 3d. A shell may have gaps between its marks, so its centre is a mean and needn't be a level. Weight in a distant band can pull a mark far out, and the centre too.", "Densities of states are of both spins, and are converged to about 5%, except beside narrow peaks and in dips. Those at the Fermi level are averaged over about 0.1 eV, so beside a steep edge they take in its tail."], "caution": "Some of these results are doubtful; see the notes after them.", "structure": {"cell": {"a": 5.458, "c": 4.205}, "sites": [["Cu", "1a", 0, 0, 0], ["Zn", "1d", "1/3", "2/3", 0.5], ["Zn", "3j", 0.5004, 0.4996, 0], ["Zn", "3k", 0.8371, 0.1629, 0.5]], "relaxed_in": "r²SCAN", "starting_structure": "a calculated one from the Alexandria database"}, "values": {"filled_shells": {"Cu 3d": {"electrons_per_atom": 9.8, "centre_eV": -3.6, "lower_mark_eV": -4.5, "upper_mark_eV": -2.8}, "Zn 3d": {"electrons_per_atom": 10.0, "centre_eV": -8.12, "lower_mark_eV": -8.8, "upper_mark_eV": -7.5}}, "states_at_the_fermi_level_per_eV_per_atom": 0.16, "mean_states_per_eV_per_atom_in_ranges_from_the_fermi_level": {"−1.5 to 0 eV": 0.22, "−0.3 to 0 eV": 0.18, "0 to 0.3 eV": 0.15, "0 to 1.5 eV": 0.22}, "shares_at_the_fermi_level_percent": {"Cu 3d": 3, "Zn 3d": 2, "the rest": 95}, "states_at_the_fermi_level_per_eV_per_atom_of_its_element": {"Cu 3d": 0.04, "Zn 3d": 0.003}}, "ground_state": {"method": "r²SCAN", "program": "our DFT code", "energy_above_hull_meV_per_atom": 2, "magnetic_order": "none"}, "notes_on_the_results": {"notes": ["Within 1.5 eV of the Fermi level the density of states, per eV and atom and averaged over about 0.1 eV, is highest (0.34) at the upper end of that range. Within 1.5 eV of the Fermi level it is lowest (0.14) at +0.30 eV.", "The rest of the states lies in shells that aren't named, such as most elements' outer s, or in no orbital, as between the atoms. At the Fermi level it is so large that the named shells are a poor description. Most metals' empty p shells aren't projected on, so their neighbours' counts and shares take in part of that weight."]}, "run_times": {"this_property": ["Our DFT code, r²SCAN single point with density of states (8 atoms, 576 k-points, 3,136-point k-mesh for the density of states): 49 s on 4 vCPUs (AMD EPYC)."]}}